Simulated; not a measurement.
{"formula": "Zr0.25Y0.75IrSi", "space_group": "Pnma", "property": "random alloy", "of": {"alloy": "Zr1-xYxIrSi", "x": 0.75}, "method": {"name": "r²SCAN on a special quasirandom cell of 60 atoms, at 0 K and without the entropy of mixing", "program": "The DFT code, and icet 4.0 for the arrangement", "known_error": "We have no test on such alloys, and in our tests on eight alloys of two metals, the mixing energy missed the measured or fitted one by 17 meV per atom on average, and by 48 in Cu–Au."}, "structure": {"cell": {"a": 6.764, "b": 4.153, "c": 7.442}, "sites": [[{"Zr": 0.25, "Y": 0.75}, "4c", 0.0056, 0.25, 0.1872], ["Ir", "4c", 0.1558, 0.25, 0.568], ["Si", "4c", 0.2949, 0.25, 0.8893]], "relaxed_in": "r²SCAN", "starting_structure": "one between the relaxed ZrIrSi and YIrSi, both begun in the structure of ZrIrSi, which is a calculated one from the Materials Project"}, "values": {"mixing_energy_meV_per_atom": 17.6, "interaction_parameter_eV_per_shared_site": 0.282, "formation_energy_eV_per_atom": -1.14, "density_g_per_cm3": 9.84, "volume_Å3_per_atom": 17.42, "volume_above_vegards_law_percent": -0.1}, "ground_state": {"method": "r²SCAN", "program": "dft", "energy_above_hull_meV_per_atom": 18}, "notes_on_the_results": {"notes": ["The mixing energy takes the end members on the cell's own k-points, and would be 17.5 meV per atom with them on their usual meshes. In our tests on small cells of metals, the k-points left errors of up to 4 meV per atom in the mixing energy.", "Neither end member was found to have moments, and the cell was calculated without spin. Another cell, which was started with parallel spins on Zr, gave a mixing energy of 17.6 meV per atom, at x = 0.75.", "The structure is the supercell's average, in ZrIrSi's symmetry, and the atoms lie up to 0.08 Å from its sites. A learned potential took the relaxation's first steps, and DFT finished it.", "The formation energy is relative to ω-Zr (lower in r²SCAN than its usual form), hcp Y (ferromagnetic in r²SCAN, unlike the real metal; the moments lower that metal by about 40 meV per Y atom), fcc Ir and diamond Si."]}, "run_times": {"this_property": ["The learned potential PET-MAD, first guess at the structure, which DFT may not use, 2 runs (12 atoms): 14 s each on 4 vCPUs (AMD EPYC).", "r²SCAN single point, 9 runs (12 atoms): from 10 s (168 k-points, light settings) to 35 s (168 k-points, spin-polarised, light settings) on 4 vCPUs (AMD EPYC), summing to 3.0 min.", "r²SCAN single point, 3 runs (spin-polarised, light settings): from 9 s (12 atoms, 168 k-points) to 22 s (24 atoms, 96 k-points) on 16 vCPUs (AMD EPYC), summing to 50 s.", "r²SCAN relaxation, 2 runs (12 atoms): 11 s (224 k-points, 6 steps) and 16 s (450 k-points, 5 steps) on 16 vCPUs (AMD EPYC).", "r²SCAN single point with band energies (12 atoms, 224 k-points, bands at 226 k-points): 11 s on 16 vCPUs (AMD EPYC).", "r²SCAN single point with density of states (12 atoms, 108 k-points, 864-point k-mesh for the density of states): 9 s on 16 vCPUs (AMD EPYC).", "r²SCAN+SOC single point with density of states (12 atoms, 108 k-points, 864-point k-mesh for the density of states): 29 s on 16 vCPUs (AMD EPYC).", "r²SCAN single point, 5 runs (12 atoms): from 12 s (160 k-points, light settings) to 25 s (400 k-points) on 4 vCPUs (AMD EPYC), summing to 92 s.", "r²SCAN single point, 4 runs: from 36 s (12 atoms, 600 k-points) to 3.3 min (60 atoms, 120 k-points) on 16 vCPUs (AMD EPYC), summing to 7.8 min.", "r²SCAN relaxation, 4 runs: from 11 s (12 atoms, 200 k-points, 6 steps) to 6.3 min (60 atoms, 48 k-points, spin-polarised, 5 steps) on 16 vCPUs (AMD EPYC), summing to 16 min.", "r²SCAN single point with band energies (12 atoms, 224 k-points, bands at 198 k-points): 11 s on 16 vCPUs (AMD EPYC).", "The learned potential PET-OMat, relaxations of the shaken end members, with the choice of their supercell (60 atoms): 27 s on 4 vCPUs (AMD EPYC).", "icet and the learned potential PET-OMat, search for a special quasirandom structure, and its relaxation to start DFT from (60 atoms): 31 s on 4 vCPUs (AMD EPYC).", "Together these used 7.4 vCPU-hours.", "Of these, the runs added for a random alloy's supercell (methods run: a learned potential, r²SCAN) used 7.2 vCPU-hours.", "A calculation may also rest on runs that weren't added for it.", "Its runs, timed or not, include those on its pure end members."]}}